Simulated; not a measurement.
{"formula": "CdGeAs2", "space_group": "I-42d", "property": "surface energy and band edges", "of": {"face": "(1 0 1)", "terminations": ["half a plane of As, with Cd at 0.66 Å beneath it as cut", "half a plane of As, with Cd at 0.66 Å beneath it as cut"]}, "method": {"name": "r²SCAN+rVV10 on a slab, with HSE06 for the band edges that are marked so", "program": "dft", "known_error": "In our tests on ten faces, ionisation energies were on average 0.4 eV off in HSE06 and 0.8 in r²SCAN, and up to 1.1 and 1.7 too low (MgO), and seven faces' affinities 0.3 and 0.4 eV off on average, and up to 0.9 and 1.2; the surface energy is untested."}, "notes": ["The cut leaves half of one plane on each side, and a face that ends in a whole plane can have very different values.", "The cut breaks 7.9 Cd–As (2.63 Å) and 2.6 Ge–As (2.44 Å) bonds per nm², for the two new faces together.", "The slab's two sides end in the same planes, but their atoms may lie differently, so its energy and stress are their means, and any pair of numbers has one for each.", "The slab is bare and stoichiometric. A learned potential (PET-OMat) chose its cut and starting positions, from which r²SCAN+rVV10 relaxed it, with its middle held. A reconstruction may have been missed."], "caution": "Some of these results are doubtful; see the notes after them.", "values": {"mean_surface_energy_J_per_m2": 0.76, "ionisation_energy_eV": [4.6, 4.55], "electron_affinity_eV": [4.43, 4.39], "ionisation_energy_hse06_eV": [4.7, 4.66], "electron_affinity_hse06_eV": [4.18, 4.13], "mean_tensile_surface_stress_averaged_over_directions_N_per_m": 1.9, "outer_atoms_move_out_from_slab_middle_A": [{"As": -0.36}, {"As": -0.29}]}, "structure": {"cell": {"a": 5.956, "c": 11.243}, "sites": [["Cd", "4a", 0, 0, 0], ["Ge", "4b", 0, 0, 0.5], ["As", "8d", 0.2784, 0.25, 0.125]], "relaxed_in": "r²SCAN+rVV10", "starting_structure": "a calculated one from the Materials Project", "slab": {"atoms": 64, "thickness_A": 21.1, "surface_cell": {"a": 7.02, "b": 10.97, "gamma": 100.4}}}, "ground_state": {"method": "r²SCAN+rVV10", "program": "dft", "energy_above_hull_meV_per_atom": 0, "magnetic_order": "none"}, "notes_on_the_results": {"notes": ["Relaxing forms new As–As bonds of 2.51 Å.", "It moves Cd atoms by up to 2.1 Å, so the values are of a face that has rearranged, and may no longer end as it was cut.", "Another cut of this face, which the learned potential puts about as low or lower, wasn't calculated to the end or failed a check.", "The remaining notes are on the crystal's structure and ground state.", "In r²SCAN+rVV10, a gap as narrow as this crystal's is often half the real one, or less."]}, "run_times": {"this_property": ["The learned potential PET-OMat, first guess at the structure, which DFT may not use (8 atoms): 10 s on 4 vCPUs (AMD EPYC).", "The learned potential PET-OMat, screening and relaxations of candidate slabs, 3 runs (at most 128 atoms): from 58 s (1 face) to 4.1 min (13 faces) on 16 vCPUs, summing to 6.8 min.", "r²SCAN+rVV10 relaxation in a fixed cell, 7 runs (cell with vacuum): from 3.1 min (24 atoms, 16 k-points, 5 steps) to 57 min (48 atoms, 12 k-points, 25 steps) on 16 vCPUs, summing to 2.5 h.", "r²SCAN+rVV10 single point, 18 runs: from 49 s (16 atoms, 90 k-points) to 9.0 min (64 atoms, 16 k-points, cell with vacuum) on 16 vCPUs, summing to 53 min.", "r²SCAN+rVV10 single point, 5 runs: from 24 s (8 atoms, 128 k-points) to 83 s (24 atoms, 9 k-points, cell with vacuum) on 4 vCPUs (AMD EPYC), summing to 4.7 min.", "r²SCAN+rVV10 single point, 2 runs (64 atoms, cell with vacuum): 17 min (40 k-points) and 17 min (49 k-points) on 32 vCPUs.", "r²SCAN+rVV10 single point with band energies, 3 runs (cell with vacuum): from 3.0 min (40 atoms, 16 k-points, bands at 20 k-points) to 13 min (64 atoms, 12 k-points, bands at 17 k-points) on 16 vCPUs (AMD EPYC), summing to 24 min.", "r²SCAN+rVV10 single point with band energies, 2 runs (8 atoms, bands at 1 k-point): 31 s (75 k-points) and 33 s (5×5×5 k-mesh) on 4 vCPUs (AMD EPYC).", "HSE06 single point, 2 runs: 37 s (8 atoms, 75 k-points) and 3.8 min (24 atoms, 9 k-points, cell with vacuum) on 16 vCPUs (AMD EPYC).", "HSE06 single point, 2 runs (48 atoms, 6 k-points, cell with vacuum): 21 to 54 min each on 32 vCPUs (AMD EPYC).", "HSE06 single point with band energies (8 atoms, 75 k-points, bands at 3 k-points): 52 s on 16 vCPUs (AMD EPYC).", "Together these used 123 vCPU-hours.", "These runs were for 6 cuts of its faces together."]}}